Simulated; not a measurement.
{"formula": "AgPuTeSe", "space_group": "C2/m", "property": "magnetic ground state among collinear orders", "method": {"name": "r²SCAN+rVV10", "program": "dft", "known_error": "On compounds of Ce, Yb and the actinides in our tests, it told rightly whether a magnet has a net moment or is an antiferromagnet in 29 of 41, and gave moments to 30 of 43 that have no magnetic order."}, "notes": ["The moments are spins alone, and a site's is that within a sphere whose radius is about 0.4 of its atom's shortest bond.", "The values with spin–orbit coupling rest on a further run, with no atom moved and the spins started along c. All the others leave it out. A small change in an actinide's spin doesn't show that the coupling matters little.", "A partly filled 5f shell has several states in r²SCAN, and a calculation can end in one that is up to 0.1 eV per atom above the lowest, with another gap and another ranking of the magnetic orders. An order of the 5f electrons can distort a crystal far more here than it really does: in our tests it strained a cubic one by 3.5%.", "The moments on plutonium are the spins alone, without the orbital moment, which opposes the spin and is usually as large or larger. The real moments on plutonium, and their order, may be quite different, or they may vanish. With five 5f electrons plutonium's real moment is about 1 μB at most, and with six it is zero, so a larger spin here doesn't mean a larger real moment.", "r²SCAN puts the filled 5f levels of plutonium too high and the empty ones too low, so the real gap may be much wider than r²SCAN's."], "caution": "Some of these results are doubtful; see the notes after them.", "values": {"magnetic_order": "antiferromagnetic", "kind_of_order_is_decided_in_this_method": false, "net_moment_μB_per_formula_unit": 0.0, "site_moments_μB": {"Pu": [4.83, -4.83], "Te": [0.03, -0.03], "Se": [0.08, -0.08]}, "with_spin_orbit": {"sizes_of_spin_moments_μB": {"Pu": 4.65}}, "without_it_on_the_same_k_points": {"sizes_of_spin_moments_μB": {"Pu": 4.83}}, "list_of_orders_from_another_structure_or_filling": [{"order": "the ground state's order (spins opposed in none of the Pu–Pu pairs at 4.66 Å, none at 4.73 Å and all at 7.66 Å)", "energy_meV_per_magnetic_atom": -0.7}, {"order": "parallel spins", "energy_meV_per_magnetic_atom": 0}, {"order": "spins opposed in none of the Pu–Pu pairs at 4.66 Å, 1/3 at 4.73 Å and all at 7.66 Å", "energy_meV_per_magnetic_atom": 7.2}, {"order": "spins opposed in all of the Pu–Pu pairs at 4.66 Å, 1/3 at 4.73 Å and none at 7.66 Å", "energy_meV_per_magnetic_atom": 13.3}]}, "structure": {"cell": {"a": 8.036, "b": 4.737, "c": 11.727, "beta": 99.95}, "sites": [["Ag", "4i", 0.2386, 0, 0.0783], ["Pu", "4i", 0.3774, 0, 0.6694], ["Te", "4i", 0.0841, 0, 0.8369], ["Se", "4i", 0.3061, 0, 0.41]], "relaxed_in": "r²SCAN+rVV10", "starting_structure": "a calculated one from the Alexandria database"}, "ground_state": {"method": "r²SCAN+rVV10", "program": "dft", "energy_above_hull_meV_per_atom": 54}, "notes_on_the_results": {"notes": ["By their coarse meshes of k-points, the list's energies can be several meV off.", "The runs in the list of orders had another structure, spin state or filling of the orbitals than the ground state, so their energies don't measure the coupling of its spins.", "The crystal's relaxation began in space group R-3m with 8 atoms in the primitive cell, and didn't keep that symmetry.", "The magnetic order is undecided, since the lowest states are too close to rank with confidence. One of them has a net moment of 5.0 μB per formula unit, and the values are for another. Spins are parallel out to 6.69 Å, and opposed in all of the Pu–Pu pairs at 7.66 Å and in none at 8.04 Å. The spins form (001) layers 3.9 to 7.6 Å apart, two up and two down.", "This is the lowest state found from 19 collinear starts. The list's distances and energies, per Pu, are from rougher runs with fewer k-points, on one structure close to the final one. With the two compared states relaxed and with the full k-points, this state lies 0.8 meV per Pu below parallel spins. In the rougher runs, an opposed order at −0.7 meV per Pu has a gap in r²SCAN+rVV10 that is 0.10 eV wider than parallel spins'. The list leaves out further states, from +13.9 up.", "The starting structure's symmetry leaves electrons in a partly filled degenerate level, so strains that split it were tried too, and led to this state.", "Parallel spins gain 135 meV per Pu on leaving the crystal's symmetry, under which the electrons share a degenerate level's orbitals equally. That comes from filling some of those orbitals rather than others, together with the distortion, and mostly from the filling if the atoms hardly move. The comparison of the orders allows for it.", "Spin–orbit coupling, which the search of orders leaves out, splits an f shell's levels by itself, so the real crystal may gain nothing by distorting.", "The ground state's band edges weren't searched for again with spin–orbit coupling, so its gap with that may be too wide."]}}